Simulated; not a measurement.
{"film": "amorphous Ga–Zn oxide (Ga:Zn = 2:1)", "defect": "an oxygen vacancy", "method": "Plane-wave PAW DFT in VASP 6.6.1, with the potentials In_d, Ga_d_GW, Zn, O and H, at 450 eV, in a periodic amorphous cell of about 72 metal atoms, made self-consistent at the one k-point (¼, ¼, ¼). Each run begins with a rough one in PBEsol, which in a charged cell gives a BRMIX warning, as it starts from neutral atoms. Every run is a single point at a structure that r²SCAN relaxed in our DFT code, in a cell that a learned potential had quenched. A defect's structure is a minimum from a search about one site. It needn't be the lowest there, nor its charge the stable one. The cell has one defect for about 100 O, and a uniform background cancels any charge. Its O are matched to the perfect film's by the least movement, which also names any vacant site, and a distance from the defect is from the nearest of that site and its H. r²SCAN and LAK are meta-GGAs, and HSE06 is a screened hybrid. A shift is a core electron's binding energy, as XPS sees it, less its element's mean in the perfect cell. An initial-state shift has no hole, and is that of the depth of r²SCAN's 1s level, for the metals too. A shift with the hole comes from the cost in total energy of taking an electron from one atom's O 1s, In 3d, Ga 2p or Zn 2p shell and out of the cell, while the valence electrons relax, without spin, and the atoms and the other core electrons are held. That cost less the 1s level's depth is set against its mean over eight O, or two atoms of that metal, drawn at random from the perfect cell, and the difference is added to the initial-state shift. A defect's cell is aligned with the perfect one on the levels of the half of the atoms that lie furthest from the defect. The atoms described are any hydroxyl's O, the nearest metal to any H on metal and, where electrons are trapped, the nearby metal or pair of metals whose spheres gain most s electrons in r²SCAN. Beside an H, those must also match the metals that hold the electrons in our DFT code. If that leaves no O or no metal, the most changed one is added, which is that within 4 Å whose 1s level the defect moves most, up or down. In, Ga and Zn count as bonded to O within 2.65, 2.35 and 2.5 Å, and to H within 2.45, 2.2 and 2.25, and H to O within 1.3.", "film's_making": "The film is modelled by 8 cubic, periodic and stoichiometric cells of 168 atoms, with no surface and no hydrogen of their own. A learned potential cooled each from a melt, at 10 K/ps from 1,900 to 700 K, at no pressure. r²SCAN relaxed the cells to zero pressure, though a cube keeps a shear stress of about 1 GPa, and aged them: it put a vacancy (neutral, and +2) or a proton at each O, or a hydride beside each metal atom, relaxed, undid that and relaxed again, and kept any form that was over 0.04 eV lower with no O–O or metal–metal bond. A wider search can still find lower ones. A sputtered or ALD film isn't made so, and its structure may differ.", "known_errors": "An initial-state shift can have the wrong sign beside a defect: in our first 450 or so defects, r²SCAN's hole added 0.4 to 1.0 eV at a hydroxyl, and took 0.3 to 1.0 eV from a metal with trapped electrons, 0.2 ± 0.1 from a hydride's metal and 0.1 ± 0.2 from an O beside a vacancy. Beside a charged defect that was alone, with no free carriers, the shifts would be roughly 0.2 eV higher for each positive charge and lower for each negative one, which can be 100% of them, and that isn't added. The few drawn atoms leave the zero of the shifts with a hole unsure by about 0.04 eV, or 8% of a shift of 0.5 eV. In five defects' cells, a cutoff of 600 eV or four k-points moved r²SCAN's shifts by at most 0.01 eV, or 2% of their mean size. Between gases, such shifts were within about 5% of those of PySCF with all electrons, though each metal had only two or three gases. No larger cell was tried, and no second code has repeated a film.", "lab_check": "Against hydroxyls' measured O 1s shifts in eight crystalline hydroxides and oxyhydroxides, r²SCAN's were 14% (0.16 eV) off on average, mostly too small, which passes our bar of 25%. LAK's and HSE06's were 12% off. In amorphous InGaZnO₄, ZnGa₂O₄ and ZnAl₂O₄, seven separations of O 1s from a metal's line, less the same in that metal's own oxide, were 92% (0.23 eV) off in r²SCAN, which misses that bar, though the sources themselves scatter by 0.1 to 0.3 eV. The shifts of metal–metal bonds in GaSe and InSe had the right sign and were 33% too small, but are too few for a test. No shift at a vacancy or a hydride was checked.", "series": "XPS shifts: oxygen vacancies in amorphous Ga–Zn oxide (Ga:Zn = 2:1)", "cell": {"name": "cell 6, site 108", "atoms_with_no_defect": "Ga48 Zn24 O96", "side_Å": 12.84, "film's_density_g/cm³": 5.08}, "charge": "+2", "metals_about_the_vacant_site_in_the_perfect_film": "Ga2Zn", "atoms_within_4_Å_of_the_defect_or_described_below,_by_their_numbers_in_this_cell,_xyz_in_Å": "the vacant site: 0.00 0.00 0.00; O 105: 0.36 1.35 -1.06; Zn 56: 0.11 -0.47 -1.81; O 166: -1.65 -1.25 -1.25; Ga 13: -2.47 -0.36 0.16; O 146: -1.73 -0.77 1.85; Ga 9: 2.06 1.79 -0.45; Ga 43: -0.96 2.60 -0.53; O 118: -2.41 1.51 -0.03; O 124: 1.60 -1.82 -1.78; Ga 34: -0.35 -1.82 2.63; O 138: 3.20 0.33 -0.32; O 155: 1.08 -2.62 1.79; O 151: 1.82 2.70 1.08; Ga 12: 3.27 -1.07 -1.55; O 90: -0.52 -0.55 -3.72; Zn 58: -1.69 -3.30 -1.01; Zn 48: 0.25 3.23 2.25; O 139: 0.19 -0.60 3.90", "atoms": [{"line": "O 1s of atom 166", "is": "the most changed O within 4 Å", "neighbours_(and_how_many_O_each_metal_has)": "Ga at 1.86 Å (4 O), Zn at 2.01 Å (4 O), Zn at 2.06 Å (4 O), Zn at 2.15 Å (4 O)", "from_the_defect_Å": 2.42, "in_the_perfect_film": "Ga at 1.90 Å (5 O), Zn at 1.99 Å (4 O), Zn at 2.01 Å (4 O), Zn at 2.03 Å (4 O)", "moved_from_there_Å": 0.24, "initial-state_shift_in_r²SCAN_eV": 0.69, "of_which_the_change_from_the_perfect_film_eV": 0.55, "shift_with_the_hole_eV": {"r²SCAN": 0.48, "LAK": 0.48, "HSE06": 0.48}}, {"line": "Ga 2p of atom 9", "is": "the most changed metal within 4 Å", "neighbours": "O at 1.80, 1.86, 1.86 and 1.98 Å; nearest metal Ga at 2.99 Å", "from_the_defect_Å": 2.76, "in_the_perfect_film": "O at 1.82, 1.83, 1.90 and 1.93 Å; nearest metal Ga at 3.01 Å", "moved_from_there_Å": 1.06, "initial-state_shift_in_r²SCAN_eV": 0.38, "of_which_the_change_from_the_perfect_film_eV": 0.37, "shift_with_the_hole_eV": {"r²SCAN": 0.37, "LAK": 0.38, "HSE06": 0.39}}], "other_atoms_within_4_Å": {"columns": "the atom (and its neighbours), its distance from the defect in Å, its initial-state shift in r²SCAN, and the change in that from the perfect film, in eV", "rows": ["O 105 (Ga2Zn, was Ga3) 1.75 0.76 0.34", "Zn 56 (4 O) 1.88 0.65 0.35", "Ga 13 (4 O, was 5 O) 2.50 0.41 0.15", "O 146 (Ga3) 2.64 0.74 0.28", "Ga 43 (4 O) 2.83 0.29 0.10", "O 118 (Ga3) 2.84 0.65 0.11", "O 124 (Ga2Zn) 3.01 0.42 0.31", "Ga 34 (4 O) 3.22 -0.05 0.04", "O 138 (Ga3) 3.24 0.60 -0.03", "O 155 (Ga2Zn) 3.35 0.30 0.04", "O 151 (GaZn2) 3.42 -0.34 0.00", "Ga 12 (4 O) 3.77 0.19 0.15", "O 90 (Ga2Zn2) 3.80 0.51 0.18", "Zn 58 (4 O) 3.85 0.38 0.23", "Zn 48 (4 O) 3.94 0.69 0.25", "O 139 (Ga2Zn) 3.95 -0.11 0.10"]}, "initial-state_shifts_in_r²SCAN_of_the_cell's_95_O": {"mean_change_from_the_perfect_film_of_the_10_within_4_Å_eV": 0.19, "greatest_eV": {"here": 1.2, "at_the_same_sites_in_the_perfect_film": 0.83}, "number_over_+0.8_eV": {"here": 3, "at_the_same_sites_in_the_perfect_film": 2}}, "rough_addition_to_the_shifts_beside_the_defect_if_it_were_alone,_with_no_background_or_free_carriers,_as_a_point_charge_in_the_film's_calculated_static_permittivity_eV": 0.5, "mean_seconds_for_one_hole_on_16_vCPUs,_with_the_last_two_starting_from_r²SCAN's_orbitals": {"the start in PBEsol": 252, "r²SCAN": 296, "LAK": 290, "HSE06": 2490}, "run_times": ["r²SCAN ground state, with core levels and field gradients, in VASP, 2 runs (167 to 168 atoms): 411 to 750 s each on 16 vCPUs (AMD EPYC, Intel Xeon).", "single points with a core hole in r²SCAN, then LAK, then HSE06, in VASP, 2 runs (167 atoms): 2,927 to 3,737 s each on 16 vCPUs (AMD EPYC).", "LAK ground state, with core levels and field gradients, in VASP (167 atoms): 705 s on 16 vCPUs (Intel Xeon).", "HSE06 ground state, with core levels and field gradients, in VASP (167 atoms): 3,063 s on 16 vCPUs (AMD EPYC)."]}